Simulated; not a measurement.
{"formula": "BiSbTe3", "space_group": "P2/m", "property": "a dopant's or impurity's charge states, levels and formation energy", "of": {"defect": "interstitial P"}, "series": ["Guests between the atoms in BiSbTe3 (P2/m)", "P between the atoms in different crystals"], "results": {"r²SCAN+rVV10": {"method": {"name": "r²SCAN+rVV10 supercell at one k-point, searched from several starting structures in PBEsol, corrected for its size, and set against HSE06's band edges, with the energies of the states that are stable or nearly so from a larger supercell of 100 atoms at four k-points", "program": "VASP 6.6.1 for the supercells and the alignment of the band edges, and our DFT code for the host's permittivities, gap in HSE06 and competing phases, with our own scripts for the search, the relaxations and the size correction", "known_error": "As it's run here, against 10 measured levels of interstitials (all in Si or Ge), this method was 0.08 eV off on average, or 7% of the gap (18% at worst), where guessing mid-gap is 27% off. Any that it didn't find in the gap (2) count as at its edge. That passed our mark. For impurities of all sorts it missed our pass mark in Ge, since it lacked over a fifth of the levels and it often mistook the change from one guest to another: 29 levels were 24% of the gap off on average, and mostly too high. The tests of the method as it's run here weren't blind: the calculation, and our rules for which values count, were refined after results on those cases had been seen, though nothing was fitted to them. Formation energies were checked only for 8 interstitial 3d metals in Si, and were 0.43 eV (16%) from measured ones on average, and mostly too low.", "formation_energies": "They are VASP's, all lowered by 0.03 eV, which is our DFT code's difference from it on single points at a charge of −1, each with its own elements. That is because VASP's PAW files here are lighter."}, "values": {"host_band_gap_in_HSE06_eV": 0.6, "stable_charges": [3, -1], "further_charges_may_be_stable": true, "transition_levels": [{"charges": "+3/-1", "above_valence_band_eV": 0.26, "below_conduction_band_eV": 0.35}], "formation_energy_with_fermi_level_at_valence_band_top_eV": {"+3": 1.22, "+2": 1.66, "+1": 1.89, "0": 2.06, "-1": 2.25}, "formation_energy_with_fermi_level_in_mid_gap_eV": 1.95, "growth_for_these_energies": {"favours_the_defect": "most", "chemical_potentials_from_elements_at_0_K_eV": {"P": 0.0}, "in_equilibrium_with": ["elemental P"]}}, "bader_charges": {"method": "Bader's partition of r²SCAN+rVV10's density in our DFT code, on VASP's structures and spins, in units of e. They are usually much smaller than formal charges.", "by_the_cell's_charge": {"+3": {"guest": -0.06, "nearest_neighbours": [{"element": "Te", "count": 3, "mean_charge": -0.2, "in_the_perfect_crystal": -0.4}]}, "−1": {"guest": -0.52, "nearest_neighbours": [{"element": "Bi", "count": 1, "mean_charge": 0.79, "in_the_perfect_crystal": 0.77}, {"element": "Sb", "count": 1, "mean_charge": 0.6, "in_the_perfect_crystal": 0.6}, {"element": "Te", "count": 1, "mean_charge": -0.16, "in_the_perfect_crystal": -0.37}]}}}, "second_code": {"method": "Our DFT code repeated the stable states in r²SCAN+rVV10 as single points on VASP's structures and spins, with its own PAW files and its own energies of the elements. It then searched each for a lower electronic state, with the spin free and the atoms held. The structures, the band edges, any change in a larger supercell and any hydrogen-like estimate are taken from the first calculation, so those aren't checked.", "levels_above_valence_band": {"(+3/−1)": {"VASP_eV": 0.26, "dft_eV": 0.27, "difference_as_percent_of_the_gap": 1.3}}, "formation_energy_from_the_elements_in_mid_gap": {"VASP_eV": 1.98, "dft_eV": 1.95, "difference_as_percent": -1.5}, "search_by_charge": {"+3": "It found no state more than 0.05 eV lower.", "−1": "It found no state more than 0.05 eV lower."}}}, "HSE06": {"method": {"name": "HSE06 supercell at one k-point, with the atoms relaxed from where r²SCAN+rVV10 left them after a search in PBEsol, and corrected for its size, with r²SCAN+rVV10's changes of energy in a larger supercell of 100 atoms at four k-points", "program": "Our DFT code, after the semilocal runs in VASP 6.6.1, with our own scripts for the search, the relaxations and the size correction", "known_error": "As it's run here, against 9 measured levels of interstitials (all in Si or Ge), this method was 0.13 eV off on average, or 12% of the gap (28% at worst), where guessing mid-gap is 26% off. Any that it didn't find in the gap (2) count as at its edge. That missed our pass mark, since it lacked over a fifth of the levels. It gave no value for 1 more. For impurities of all sorts it missed our pass mark in Ge, since it lacked over a fifth of the levels and it often mistook the change from one guest to another: 30 levels were 24% of the gap off on average, and mostly too high. The tests of the method as it's run here weren't blind: the calculation, and our rules for which values count, were refined after results on those cases had been seen, though nothing was fitted to them."}, "values": {"host_band_gap_eV": 0.63, "stable_charges": [3, -1], "further_charges_may_be_stable": true, "transition_levels": [{"charges": "+3/-1", "above_valence_band_eV": 0.29, "below_conduction_band_eV": 0.35}]}, "second_code": {"method": "For a random sample, VASP repeated this study in HSE06 with its own PAW files, from the same structures of r²SCAN's, which it relaxed. It shares the host's gap, the step from the supercell's k-point to the valence-band top, the permittivity and r²SCAN's changes in a larger supercell. It tried only the spins that r²SCAN had, and made no search for a lower state.", "levels_above_valence_band": {"(+3/−1)": {"dft_eV": 0.29, "VASP_eV": 0.3, "difference_as_percent_of_the_gap": 2.7}}, "formation_energy_from_the_elements_in_mid_gap": {"dft_eV": 1.92, "VASP_eV": 1.85, "difference_as_percent": -3.6}}}, "DD-RSH-CAM": {"method": {"name": "DD-RSH-CAM supercell at one k-point, with the atoms relaxed from where r²SCAN+rVV10 left them after a search in PBEsol, and corrected for its size, with r²SCAN+rVV10's changes of energy in a larger supercell of 100 atoms at four k-points", "program": "Our DFT code, after the semilocal runs in VASP 6.6.1, with our own scripts for the search, the relaxations and the size correction", "known_error": "As it's run here, against 9 measured levels of interstitials (all in Si or Ge), this method was 0.23 eV off on average, or 20% of the gap (54% at worst), and mostly too high, where guessing mid-gap is 26% off. Any that it didn't find in the gap (2) count as at its edge. That missed our pass mark, since it lacked over a fifth of the levels. It gave no value for 1 more. For impurities of all sorts it missed our pass mark in Ge, since it lacked over a fifth of the levels and it often mistook the change from one guest to another: 30 levels were 23% of the gap off on average, and mostly too high. The tests of the method as it's run here weren't blind: the calculation, and our rules for which values count, were refined after results on those cases had been seen, though nothing was fitted to them."}, "values": {"host_band_gap_eV": 0.47, "stable_charges": [3, -1], "further_charges_may_be_stable": true, "transition_levels": [{"charges": "+3/-1", "above_valence_band_eV": 0.17, "below_conduction_band_eV": 0.3}]}, "second_code": {"method": "For a random sample, VASP repeated this study in DD-RSH-CAM with its own PAW files, from the same structures of r²SCAN's, which it relaxed. It shares the host's gap, the step from the supercell's k-point to the valence-band top, the permittivity and r²SCAN's changes in a larger supercell. It tried only the spins that r²SCAN had, and made no search for a lower state.", "levels_above_valence_band": {"(+3/−1)": {"dft_eV": 0.17, "VASP_eV": 0.19, "difference_as_percent_of_the_gap": 4.9}}}}}, "formation_energy_from_the_elements_in_mid_gap": {"about": "The guest comes from its element at 0 K, and any atom that it replaces returns to its own, so no compound limits their chemical potentials. The Fermi level is in the middle of HSE06's gap, and each method has its own lowest charge there. The elements have r²SCAN's structures and magnetic orders in each method, but for weak moments and moves worth under 0.05 eV, and any change that r²SCAN found in a larger supercell is added in each. Unless it's noted otherwise, the r²SCAN and rev-vdW-DF2 values are VASP's, shifted by our DFT code's difference from it on single points in r²SCAN. The HSE06 value comes from the same code and supercells as its levels, with no dispersion forces. The rev-vdW-DF2 value comes from single points in VASP on r²SCAN's structures and spins, at each charge within 0.5 eV of the lowest in r²SCAN. HSE06's and rev-vdW-DF2's formation energies haven't been checked against measurements.", "r²SCAN+rVV10": {"program": "VASP, shifted towards our DFT code", "charge": -1, "energy_eV": 1.95}, "HSE06": {"program": "our DFT code", "charge": -1, "energy_eV": 1.92, "by_charge_with_fermi_level_at_valence_band_top_eV": {"+3": 1.08, "−1": 2.23}}, "rev-vdW-DF2": {"program": "VASP, shifted towards our DFT code", "charge": -1, "energy_eV": 1.82}, "agreement": {"on_the_sign": "they agree", "spread_eV": 0.13, "spread_as_percent_of_the_mean_size": 7}}, "explaining_quantities": {"about": "These are for the first supercell, and the charges that came out stable, except those whose energy is only an estimate. Each functional relaxes from the last one's structure, and stops once it's predicted to gain under 8 meV more (16 in r²SCAN, after its first step), so distances may be a few hundredths of an Å off its own minimum, or still the last one's. One k-point can split bonds that should be equal, by as much as 6% for a soft centre in a narrow gap, and so a splitting of that size doesn't show a real distortion. A guest's move off its site may be false too. Orbitals are Kohn–Sham ones at the supercell's one k-point, which misses the band edges, and count from that functional's own valence-band top with no correction for the cell's charge, so they aren't transition levels. The nearest atoms needn't all be bonded.", "host_band_edges_on_r²SCAN+rVV10's_structure_with_the_mean_potentials_aligned": {"r²SCAN+rVV10": {"valence_band_top_eV": 0.0, "conduction_band_bottom_eV": 0.44}, "HSE06": {"valence_band_top_eV": -0.16, "conduction_band_bottom_eV": 0.44}}, "host_static_permittivity_in_r²SCAN_principal_values": [27.1, 157.0, 159.9], "r²SCAN+rVV10": {"moments_and_shares": "within VASP's atomic spheres", "by_charge": {"+3": {"nearest_atoms_Å": {"Te": [2.55, 2.6, 2.61, 3.24]}, "largest_move_of_a_host_atom_Å": 0.38, "the_cell's_moment_μB": 0, "highest_filled_orbital": {"eV": -0.28, "percent_on_the_guest": 1}, "lowest_empty_orbital": {"eV": 0.58, "percent_on_the_guest": 12}}, "-1": {"nearest_atoms_Å": {"Te": [2.48, 3.19], "Sb": [2.56], "Bi": [2.72]}, "largest_move_of_a_host_atom_Å": 1.15, "the_cell's_moment_μB": 0, "highest_filled_orbital": {"eV": -0.05, "percent_on_the_guest": 10}, "lowest_empty_orbital": {"eV": 0.65, "percent_on_the_guest": 1}}}}, "HSE06": {"moments_and_shares": "Hirshfeld's and Voronoi's, in our DFT code", "by_charge": {"+3": {"nearest_atoms_Å": {"Te": [2.51, 2.53, 2.54, 3.35]}, "largest_move_of_a_host_atom_Å": 0.36, "the_cell's_moment_μB": 0, "highest_filled_orbital": {"eV": -0.27, "percent_on_the_guest": 1}, "lowest_empty_orbital": {"eV": 0.93, "percent_on_the_guest": 8}}, "-1": {"nearest_atoms_Å": {"Te": [2.46, 3.24], "Sb": [2.54], "Bi": [2.69]}, "largest_move_of_a_host_atom_Å": 1.18, "the_cell's_moment_μB": 0, "highest_filled_orbital": {"eV": -0.06, "percent_on_the_guest": 10}, "lowest_empty_orbital": {"eV": 0.94, "percent_on_the_guest": 1}}}}, "DD-RSH-CAM": {"moments_and_shares": "Hirshfeld's and Voronoi's, in our DFT code", "by_charge": {"+3": {"nearest_atoms_Å": {"Te": [2.52, 2.57, 2.57, 3.26]}, "largest_move_of_a_host_atom_Å": 0.38, "the_cell's_moment_μB": 0, "highest_filled_orbital": {"eV": -0.29, "percent_on_the_guest": 1}, "lowest_empty_orbital": {"eV": 0.71, "percent_on_the_guest": 11}}, "-1": {"nearest_atoms_Å": {"Te": [2.47, 3.2], "Sb": [2.56], "Bi": [2.71]}, "largest_move_of_a_host_atom_Å": 1.15, "the_cell's_moment_μB": 0, "highest_filled_orbital": {"eV": -0.08, "percent_on_the_guest": 11}, "lowest_empty_orbital": {"eV": 0.75, "percent_on_the_guest": 1}}}}}, "structure": {"host": {"relaxed_in": "r²SCAN+rVV10", "relaxed_by": "our DFT code", "cell": {"a": 7.526, "b": 4.339, "c": 10.692, "beta": 103.61}, "sites": [["Bi", "2m", 0.3967, 0, 0.1951], ["Sb", "2n", 0.1013, 0.5, 0.8084], ["Te", "1a", 0, 0, 0], ["Te", "1e", 0.5, 0.5, 0], ["Te", "2m", 0.2064, 0, 0.646], ["Te", "2n", 0.2771, 0.5, 0.3604]], "starting_structure": "an ordered model of a disordered alloy, made by putting other elements into a structure from the Materials Project or the Crystallography Open Database and relaxing it with the learned potential PET-OMat"}, "defect_in_r²SCAN+rVV10": {"supercell_vectors_Å": [[-7.526, 8.678, 0.004], [5.016, 4.339, 10.388], [2.51, 8.678, -10.393]], "the_16_nearest_atoms_from_the_guest_by_charge_Å": {"+3": [["Te", 1.07, -1.6, 1.67], ["Te", -1.52, -1.59, -1.38], ["Te", 2.13, 0.36, -1.46], ["Te", 1.11, 2.61, 1.57], ["Te", -1.53, 2.58, -1.39], ["Te", -2.78, 0.55, 1.71], ["Bi", -0.32, 0.46, -3.41], ["Bi", -0.24, 0.57, 3.54], ["Te", 2.41, -3.87, -1.37], ["Bi", -0.13, -3.86, -3.06], ["Te", 4.7, 0.51, 1.63], ["Te", -2.91, -3.79, 1.6], ["Sb", 3.56, -1.77, -3.16], ["Bi", -0.43, -3.88, 3.3], ["Sb", 3.72, -1.55, 3.43], ["Te", -5.2, 0.51, -1.37]], "-1": [["Te", -0.57, -2.36, -0.46], ["Sb", -1.61, 0.99, 1.73], ["Bi", 1.99, -1.07, 1.51], ["Te", -0.48, 3.15, 0.03], ["Te", 0.91, 0.84, -3.06], ["Te", 3.59, 0.92, -0.1], ["Te", 0.89, 0.91, 3.73], ["Bi", 2.17, 3.05, 1.61], ["Te", -4.01, 0.86, -0.1], ["Te", -2.83, -1.36, -2.97], ["Sb", -1.74, -3.69, 1.78], ["Te", -2.82, -1.33, 3.63], ["Te", 0.96, -3.55, -3.12], ["Te", 3.43, -3.43, -0.1], ["Sb", -1.63, 0.86, -4.67], ["Te", 0.87, -3.44, 3.6]]}}}, "notes": {"on all the methods": ["Charges from +3 to −3 were calculated, in a supercell of 50 atoms whose images lie 11.5 Å apart. There, at one mean-value k-point, away from Γ, VASP relaxed 211 defect structures with PBEsol, and then, with r²SCAN+rVV10, the best at each charge that the defect held. A relaxation stops, often at its first step in the second functional, once it is predicted to gain under 4 meV more in the first or 8 meV in the second (16 after its first step), and that gain is counted. One that runs out of steps may have up to 50 meV left. The size correction (after Kumagai and Oba) uses a static permittivity of 27 to 160 by axis. Across a direct gap of only 0.47 eV that permittivity may be too large, and so the correction too small. It may also be unconverged. Of the structures in PBEsol, 120 began from random places, at charges of +3, +2, +1, 0 and −1, and one of these came to no usable end. An earlier best structure at each such charge was also relaxed further in PBEsol, towards a tolerance of 0.2 meV. Where PBEsol left other forms near the best there, the lowest few were relaxed in r²SCAN+rVV10 too. Last, nine in PBEsol began from the best structure of a nearby charge. That stage, with its finds carried to nearby charges, lowered the first supercell's own state by 0.07 eV at +3 and 0.18 eV at +1. Since the first supercell's size can decide between close structures, seven more of them, at charges of +3, +1, 0 and −1, were relaxed in r²SCAN+rVV10 in a larger one too. No clearly lower state came of that.", "Only its likeliest places and some random ones were calculated, so a lower one may have been missed.", "A guest that takes a host atom's site, and leaves that atom between the others, can count as this defect too, but the search often misses such forms. The values aren't compared with those of the two as separate defects, which may cost less.", "Only the nearest neighbours are listed, so longer bonds may be left out.", "Every value leaves out spin–orbit coupling, which in r²SCAN+rVV10 narrows the host's gap by 0.35 eV (78%).", "The host was relaxed with its symmetry kept. On a coarser k-mesh that both codes took, VASP's gap with the supercell's PAW files differs from our DFT code's in HSE06 by −0.069 eV (−11.4%), and in DD-RSH-CAM by −0.055 eV (−11.9%). The conduction-band bottom is set by our DFT code's gap, so depths below it from VASP's cells would change by as much against VASP's own.", "DD-RSH-CAM's share of exact exchange comes from the electronic permittivity in r²SCAN, and wasn't made self-consistent. Fitted to the screening in the random-phase approximation on r²SCAN's bands, its inverse range is 1.17 Å⁻¹.", "Spin–orbit coupling closes the host's gap in r²SCAN, or nearly does, and may invert its bands, so that gap's change may understate how far the edges move.", "The search can still miss a lower structure. In 91 settled defects of a random sample, twelve further random starting structures at each charge that they held lowered the least energy at some Fermi level by over 0.1 eV in 11, in r²SCAN's first supercell. The median of those falls was 0.4 eV (17% of the gap), and the largest 1.9 eV. Counting unstable charges too, 27 of 424 states fell by over 0.1 eV. This record's search had one more round than was tested there, and how often that still misses a structure wasn't measured.", "At a charge of +3 and +1, the search's last stage replaced its earlier state, for a gain of under 0.5 eV. That earlier state could still be the lower in a larger supercell or a hybrid.", "To scale any error here, 0.1 eV is 17% of this crystal's gap in HSE06. The tests and other runs of ours that the methods' notes cite mostly used earlier builds of the programs."], "on r²SCAN+rVV10": ["Aligned by the mean electrostatic potential, HSE06's valence-band top lies 0.16 eV below r²SCAN+rVV10's, and its conduction-band bottom 0.01 eV above r²SCAN+rVV10's, whose gap is 0.44 eV with the supercell's settings. Unless it is said below, a deep level stays put while those edges move, so its depth changes by that edge's shift.", "With r²SCAN+rVV10, VASP also relaxed the states that are stable or nearly so in a larger supercell, of 100 atoms whose images lie 15.1 Å apart, and corrected them likewise. That changed their energies by +0.13 eV at +3, +0.18 eV at +2, +0.30 eV at +1, +0.15 eV at 0 and +0.18 eV at −1. In that cell they and the perfect crystal were last relaxed with four k-points in place of one, which by itself changed their energies by up to 0.05 eV. The results include those changes, while the structures and the relaxation that follows a capture are the first cell's. Any other charge takes the change of the nearest one that was repeated. Counting from the valence-band top, the first cell alone gave (+3/−1) at 0.24 eV. A still larger cell might move the formation energy by up to as much again, either way.", "The level (+3/−1) takes more than one electron at once (negative U), and there the charge +2 lies 0.18 eV higher, +1 lies 0.15 eV higher and 0 lies 0.07 eV higher.", "At a charge of −1, it has 1 Te at 2.48 Å, 1 Sb at 2.56 Å and 1 Bi at 2.72 Å, and one Te atom has moved 1.1 Å away from it, and two Te have formed a bond of 3.29 Å. At a charge of +3, it has 3 Te at 2.55 to 2.61 Å.", "At a charge of +1 it or the atoms near it can rearrange, but the best such structure that was found misses being stable by 0.15 eV where it comes nearest: it has 2 Te at 2.43 to 2.59 Å and 1 Sb at 2.64 Å, and one Te atom has moved 1.0 Å away from it.", "At a charge of 0 the defect can capture an electron from the conduction-band bottom, which frees 0.42 eV. Its luminescence isn't settled, since in one parabola the forces would account for under half of the relaxation within the cell (as where a bond forms or breaks, or more rarely where one k-point sets the two states' unlike orientations apart in energy). The atoms then move, by 14.6 amu^½ Å in mass-weighted distance. Any error in HSE06's gap passes into these energies. This capture is at the level (0/−1), 0.19 eV above the valence-band top and 0.42 eV below the conduction-band bottom. That isn't among the levels above, since the state at a charge of 0 misses being stable by 0.07 eV where it comes nearest. In that state, with one unpaired electron and 44% of the atoms' spin on one P, it has 1 Te at 2.44 Å and 1 Sb at 2.58 Å, and one Te atom has moved 0.9 Å away from it.", "That near the valence-band top, and at so high a charge, (+3/−1) may not lie in the gap at all, given the error of the correction for the cell's size. The search stops at a charge of +3, though the defect may have more electrons to lose. So a level may be missing, and the formation energy too high where the Fermi level is low.", "The chemical potentials rest on energies at 0 K in r²SCAN+rVV10, by our DFT code, of the elements, the host and any competing phases, each relaxed within its symmetry and searched for lower magnetic states in small cells. Those phases were picked from lists of known and predicted crystals by earlier calculations and learned potentials' estimates, so one may have been missed. Unmeasured cells that seem to be only the host with a little of the guest weren't counted."], "on HSE06": ["Our DFT code then relaxed the perfect cell and seven of the defect's structures in HSE06, on the same lattice but without dispersion forces. The perfect cell's atoms moved by up to 0.05 Å, which gained 0.05 eV, and the defect's structures were given the same moves beforehand. The valence-band top and the gap of 0.63 eV are HSE06's by our DFT code for the crystal's own cell, whose atoms were relaxed likewise, but on a k-mesh and with its symmetry kept. That widened the gap by 0.03 eV.", "At each structure's end our DFT code searched for a lower electronic state, with the net spin free. The atoms were held in that search, so it can miss a state that is lower only once they have moved. For the states that count it found none more than 0.03 eV lower.", "With r²SCAN+rVV10, VASP also relaxed the states that are stable or nearly so in a larger supercell, of 100 atoms whose images lie 15.1 Å apart, and corrected them likewise. That changed their energies by +0.13 eV at +3, +0.18 eV at +2, +0.30 eV at +1, +0.15 eV at 0 and +0.18 eV at −1. In that cell they and the perfect crystal were last relaxed with four k-points in place of one, which by itself changed their energies by up to 0.05 eV. HSE06 wasn't run in that cell, and its energies at those charges are given the same changes. Any other charge takes the change of the nearest one that was repeated.", "As the Fermi level rises through the gap, the defect's charge goes from +3 to −1. (+3/−1) lies 0.29 eV above the valence-band top and 0.35 eV below the conduction-band bottom. It takes more than one electron at once (negative U), and there the charge +2 lies 0.22 eV higher, +1 lies 0.13 eV higher and 0 lies 0.14 eV higher.", "Counting from the valence-band top, the study from r²SCAN+rVV10's energies, in HSE06's gap of 0.60 eV on r²SCAN's structure, has (+3/−1) at 0.26 eV.", "At a charge of −1, it has 1 Te at 2.46 Å, 1 Sb at 2.54 Å and 1 Bi at 2.69 Å, and one Te atom has moved 1.2 Å away from it, and two Te have formed a bond of 3.29 Å. At a charge of +3, it has 3 Te at 2.51 to 2.54 Å.", "At a charge of +1 it can rearrange, but the best such structure that was found misses being stable by 0.13 eV where it comes nearest: it has 2 Te at 2.42 to 2.51 Å and 1 Sb at 2.60 Å, and one Te atom has moved 1.0 Å away from it.", "The defect's own relaxation in HSE06 gained 0.11 eV at +3, 0.14 eV at +2, 0.07 eV at +1, 0.03 eV at 0, 0.04 eV at −1 and 0.04 eV at −3.", "That near the valence-band top, and at so high a charge, (+3/−1) may not lie in the gap at all, given the error of the correction for the cell's size. The search stops at a charge of +3, though the defect may have more electrons to lose. So a level may be missing where the Fermi level is low."], "on DD-RSH-CAM": ["Our DFT code then relaxed the perfect cell and seven of the defect's structures in DD-RSH-CAM, on the same lattice but without dispersion forces. The perfect cell's atoms moved by up to 0.02 Å, which gained 0.00 eV, and the defect's structures were given the same moves beforehand. The valence-band top and the gap of 0.47 eV are DD-RSH-CAM's by our DFT code for the crystal's own cell, whose atoms were relaxed likewise, but on a k-mesh and with its symmetry kept. That widened the gap by 0.01 eV. DD-RSH-CAM's share of exact exchange falls from 100% at short range to 3% at long range, which is the inverse of the crystal's electronic permittivity, and is half way between at 0.4 Å.", "At each structure's end our DFT code searched for a lower electronic state, with the net spin free. The atoms were held in that search, so it can miss a state that is lower only once they have moved. For the states that count it found none more than 0.03 eV lower.", "With r²SCAN+rVV10, VASP also relaxed the states that are stable or nearly so in a larger supercell, of 100 atoms whose images lie 15.1 Å apart, and corrected them likewise. That changed their energies by +0.13 eV at +3, +0.18 eV at +2, +0.30 eV at +1, +0.15 eV at 0 and +0.18 eV at −1. In that cell they and the perfect crystal were last relaxed with four k-points in place of one, which by itself changed their energies by up to 0.05 eV. DD-RSH-CAM wasn't run in that cell, and its energies at those charges are given the same changes. Any other charge takes the change of the nearest one that was repeated.", "As the Fermi level rises through the gap, the defect's charge goes from +3 to −1. (+3/−1) lies 0.17 eV above the valence-band top and 0.30 eV below the conduction-band bottom. It takes more than one electron at once (negative U), and there the charge +2 lies 0.16 eV higher, +1 lies 0.13 eV higher and 0 lies 0.11 eV higher.", "Counting from the valence-band top, the study from r²SCAN+rVV10's energies, in HSE06's gap of 0.6 eV, has (+3/−1) at 0.26 eV. That puts (+3/−1) 0.35 eV below HSE06's conduction-band bottom.", "At a charge of −1, it has 1 Te at 2.47 Å, 1 Sb at 2.56 Å and 1 Bi at 2.71 Å, and one Te atom has moved 1.2 Å away from it, and two Te have formed a bond of 3.27 Å. At a charge of +3, it has 3 Te at 2.52 to 2.57 Å.", "At a charge of +1 it can rearrange, but the best such structure that was found misses being stable by 0.13 eV where it comes nearest: it has 2 Te at 2.43 to 2.57 Å and 1 Sb at 2.64 Å, and one Te atom has moved 1.0 Å away from it.", "The defect's own relaxation in DD-RSH-CAM gained 0.03 eV at +3, 0.06 eV at +2, 0.02 eV at +1, 0.01 eV at 0, 0.01 eV at −1 and 0.01 eV at −3.", "That near the valence-band top, and at so high a charge, (+3/−1) may not lie in the gap at all, given the error of the correction for the cell's size. The search stops at a charge of +3, though the defect may have more electrons to lose. So a level may be missing where the Fermi level is low."]}, "run_times": ["HSE06 single point, with a search for lower states, in our DFT code (50 atoms): 13 s on one H100.", "HSE06 relaxation, with a search for lower states, in our DFT code, 8 runs (50 to 51 atoms): 161 to 2,927 s each on 8 vCPUs (AMD EPYC, Intel Xeon).", "HSE06 band edges of the host in our DFT code (10 atoms): 12 s on 16 vCPUs (AMD EPYC).", "HSE06 relaxation of the host's own cell in our DFT code (10 atoms): 47 s on 8 vCPUs (AMD EPYC).", "HSE06 band edges of the host in our DFT code (10 atoms): 24 s on 8 vCPUs (AMD EPYC).", "DD-RSH-CAM single point, with a search for lower states, in our DFT code (50 atoms): 219 s on 8 vCPUs (AMD EPYC).", "DD-RSH-CAM relaxation, with a search for lower states, in our DFT code, 8 runs (50 to 51 atoms): 155 to 3,515 s each on 8 vCPUs (AMD EPYC, Intel Xeon).", "DD-RSH-CAM band edges of the host in our DFT code (10 atoms): 14 s on 16 vCPUs (AMD EPYC).", "DD-RSH-CAM relaxation of the host's own cell in our DFT code (10 atoms): 58 s on 8 vCPUs (AMD EPYC).", "DD-RSH-CAM band edges of the host in our DFT code (10 atoms): 74 s on 8 vCPUs (Intel Xeon).", "HSE06 single point of a reference in our DFT code (4 atoms): 9 s on 8 vCPUs (AMD EPYC).", "r²SCAN+rVV10 single point, with a search for lower states, in our DFT code, 3 runs (50 to 51 atoms): 60 to 145 s each on 8 vCPUs (AMD EPYC, Intel Xeon).", "r²SCAN+rVV10 single point of a reference in our DFT code (4 atoms): 6 s on 8 vCPUs (Intel Xeon)."]}